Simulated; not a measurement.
{"formula": "Ba3Cu2Sb4", "space_group": "C2/m", "property": "plasma frequency and Fermi velocity", "method": {"name": "r²SCAN+rVV10", "program": "The DFT code and BoltzTraP2 26.3.1", "known_error": "In our tests on 28 metals, its plasma frequencies missed the measured ones by 13% in the median and were mostly too high, most of all in the magnets Fe and FeSn, at 1.7 and 2.6 times the measured."}, "notes": ["The remaining notes are on the crystal's structure and ground state.", "The ground state's two gaps alone don't show whether spin–orbit coupling has inverted the bands."], "caution": "Some of these results are doubtful; see the notes after them.", "structure": {"cell": {"a": 12.873, "b": 4.611, "c": 9.742, "beta": 101.92}, "sites": [["Ba", "2a", 0, 0, 0], ["Ba", "4i", 0.3576, 0, 0.3426], ["Cu", "4i", 0.3752, 0, 0.7212], ["Sb", "4i", 0.0839, 0, 0.3633], ["Sb", "4i", 0.2812, 0, 0.926]], "relaxed_in": "r²SCAN+rVV10", "starting_structure": "a calculated one from the Alexandria database"}, "values": {"plasma_frequency_eV": null, "rms_fermi_velocity_1e5_m_per_s": null, "resistivity_times_mean_free_path_1e-16_ohm_m2": null}, "ground_state": {"method": "r²SCAN+rVV10", "program": "dft", "energy_above_hull_meV_per_atom": 38, "magnetic_order": "none"}, "notes_on_the_results": {"notes": ["The sums over the Fermi surface are at 300 K, without spin–orbit coupling. The plasma frequency is Drude's, unscreened. All electrons are taken to have one mean free path λ, which isn't calculated. Correlations that make electrons heavier are left out. The figures below failed a check, so they are only a guide, and aren't given as values.", "The plasma frequency is 0.65 eV along b, 0.51 at 16° from [10−1] and 0.11 along [101], with a root mean square of 0.48. The root-mean-square velocity is 4.84 × 10⁵ m/s. On their own k-mesh, these sums have 0.012 states per eV and atom at the Fermi level.", "The resistivity times λ is 654 × 10⁻¹⁶ Ω m² along b, 901 at 15° from [10−1] and 15000 along [101], with a harmonic mean of 1100. A product of over 999 isn't given as a value, since it is only rough, and the k-mesh's noise can make it far too low.", "With under 0.02 states per eV and atom at the Fermi level the sums are unsure, since the k-meshes may miss or misjudge such small pockets of carriers. The valence and conduction bands overlap by next to nothing, if at all, so the number of carriers depends strongly on the temperature.", "These figures aren't settled: between the two densest k-meshes that were used, the lowest, the middle and the highest plasma frequency differ by 0.02, 0.07 and 0.11 eV, and their root mean square by 15%.", "A plasma frequency under 0.2 eV may be mostly the k-mesh's noise.", "These figures fail our check of the slopes at some points, where the interpolated ones are about 14% too shallow.", "The remaining notes are on the crystal's structure and ground state.", "The ground state's bands, in r²SCAN+rVV10, touch or overlap only slightly, and that functional can close a real gap."]}, "run_times": {"this_property": ["r²SCAN+rVV10 single point with band energies, 20 runs (9 atoms, 108 k-points): from 13 s (bands at 86 k-points) to 63 s (bands at 1,647 k-points) on 16 vCPUs, summing to 14 min.", "BoltzTraP2, band interpolation and Boltzmann transport, 4 runs (9 atoms): from 2 s (3 bands, 86 irreducible k-points) to 9 s (4 bands, 1,564 irreducible k-points) on 4 vCPUs (Intel Xeon), summing to 16 s.", "BoltzTraP2, band interpolation and Boltzmann transport, 2 runs (9 atoms, 4 bands): 56 s (4,531 irreducible k-points) and 12 min (13,178 irreducible k-points) on 32 vCPUs.", "Together these used 11 vCPU-hours."]}}